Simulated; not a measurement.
{"material": "amorphous Ga₀.₇P₀.₃O₁.₈ on Si", "family": "amorphous insulators on silicon, germanium and other cubic channels", "design": {"channel": "Si", "host": "Ga", "guest": "P", "share": 0.3, "nitrogen": 0}, "what": "one periodic stack of amorphous Ga₀.₇P₀.₃O₁.₈ and Si(001), with two interfaces", "formula": "Ga32O99P14Si88", "method": "A stack is periodic, with two abrupt interfaces on Si(001), and has no native oxide, interlayer, hydrogen or fixed charge. The insulator has just enough extra anions to take the electrons of the faces' cut bonds. The insulator was melted and quenched between the faces by the learned potential PET-MAD, with every mass set to 25 u, under restraints that keep the channel whole, its back bonds free of anions, the anions apart and the film unpolarised. Then r²SCAN relaxed it for up to about eight steps at one k-point, with the channel's inner planes held, and lined up the two sides by the potentials at their atoms. The insulator's edges are medians over 6 cells of the glass alone, which PET-MAD quenched and r²SCAN relaxed. They are from PBE0 with 1/ε∞ of exact exchange, in one snapshot of PET-MAD's zero-point and 300 K vibrations. The channel's edges are HSE06's at r²SCAN's lattice, with the valence edge raised as spin–orbit coupling raises r²SCAN's. The code is our DFT code, but for the channel's lattice and spin–orbit shift and the glass's ε∞, which are VASP's.", "check_against_measurements": {"summary": "This method failed its check, against internal photoemission from one group on 12 channels and photoemission from seven groups on silicon. Between channels, a change in the insulator's conduction edge over the channel's valence edge was 0.68 eV off (root mean square), where 0.5 was allowed and predicting no change gives 0.70. A change of insulator was 0.69 eV off for electrons, against 0.64, and 0.87 for holes, against 0.92. Without silica, both were about twice as far off as predicting no change. Against internal photoemission, the conduction edges of insulators other than silica lay 0.5 eV too low on silicon, on average, and 0.5 eV too high on germanium. Barriers for holes were 0.7 eV too high on average, and Al₂O₃'s and HfO₂'s on silicon 0.9 to 2.3 eV too high. Nine of the alloy channels weren't compared, SiGe among them. The channel's gap, which the barrier for electrons subtracts, is unchecked, as are the density, the permittivity and the bonds.", "properties": {}}, "caveats": ["The potential feels no long-range field, and it sets where the ions near the interface end up, and so the interface's dipole. Melting eight pairs again in r²SCAN moved their mean barriers by up to 0.7 eV, and the standard errors leave that out.", "A stack has a gap if r²SCAN gives it over 0.3 eV at its one k-point. The others are averaged in, and the mean is unsound if they are the majority.", "By our own rule, a cell is partly crystallised if its cations' strongest Bragg peak is over half a perfect crystal's. Glassy ones have 0.15 to 0.4 of it, and some lie between.", "The hybrid's gaps of these glasses can miss those of real films by about 2 eV either way. Silica's is 9.9 eV against a measured 8.9 (Afanas'ev and Stesmans, 2000)."], "this_stack": {"electron_barrier_ev": null, "hole_barrier_ev": null, "r2scan_gap_at_one_k_point_ev": 0.078}, "mean_of_all_stacks": {"electron_barrier_ev": null, "hole_barrier_ev": null, "percent_with_a_gap": 30.0}, "partly_crystallised": false, "strongest_bragg_peak_of_the_cations": 0.232, "mean_atom_of_the_channel_faces": {"bonds_to_insulator_anions": 2.188, "bonds_to_insulator_cations": 0.0, "bonds_along_the_face": 0.0, "share_with_under_four_bonds": 0.0}, "largest_force_left_ev_angstrom": 1.941, "quench_ps": 14.1, "structure_from_learned_potential": {"lattice_angstrom": [[10.88, 0.0, 0.0], [0.0, 10.88, 0.0], [0.0, 0.0, 34.044]], "sites_fractional": [["Si", 0.9774, 0.9721, 0.4023], ["Si", 0.2702, 0.2731, 0.3955], ["Si", 0.9859, 0.4923, 0.3952], ["Si", 0.2596, 0.7784, 0.403], ["Si", 0.483, 0.978, 0.3972], ["Si", 0.7861, 0.2737, 0.4029], ["Si", 0.4726, 0.4804, 0.4031], ["Si", 0.7614, 0.7707, 0.4011], ["Si", 0.1291, 0.3817, 0.3573], ["Si", 0.3805, 0.1283, 0.358], ["Si", 0.1218, 0.8768, 0.3594], ["Si", 0.3684, 0.6262, 0.3629], ["Si", 0.6265, 0.3761, 0.3643], ["Si", 0.8795, 0.1239, 0.3619], ["Si", 0.6257, 0.8732, 0.358], ["Si", 0.8708, 0.6327, 0.3591], ["Si", 0.0022, 0.2491, 0.3203], ["Si", 0.2497, 0.0023, 0.3199], ["Si", 0.0007, 0.7506, 0.3193], ["Si", 0.2523, 0.5063, 0.3189], ["Si", 0.5077, 0.2534, 0.3202], ["Si", 0.7512, 0.0034, 0.3203], ["Si", 0.4973, 0.7461, 0.3206], ["Si", 0.7474, 0.5003, 0.321], ["Si", 0.125, 0.125, 0.2796], ["Si", 0.375, 0.375, 0.2796], ["Si", 0.125, 0.625, 0.2796], ["Si", 0.375, 0.875, 0.2796], ["Si", 0.625, 0.125, 0.2796], ["Si", 0.875, 0.375, 0.2796], ["Si", 0.625, 0.625, 0.2796], ["Si", 0.875, 0.875, 0.2796], ["Si", 0.0, 0.0, 0.2397], ["Si", 0.25, 0.25, 0.2397], ["Si", 0.0, 0.5, 0.2397], ["Si", 0.25, 0.75, 0.2397], ["Si", 0.5, 0.0, 0.2397], ["Si", 0.75, 0.25, 0.2397], ["Si", 0.5, 0.5, 0.2397], ["Si", 0.75, 0.75, 0.2397], ["Si", 0.125, 0.375, 0.1997], ["Si", 0.375, 0.125, 0.1997], ["Si", 0.125, 0.875, 0.1997], ["Si", 0.375, 0.625, 0.1997], ["Si", 0.625, 0.375, 0.1997], ["Si", 0.875, 0.125, 0.1997], ["Si", 0.625, 0.875, 0.1997], ["Si", 0.875, 0.625, 0.1997], ["Si", 0.0, 0.25, 0.1598], ["Si", 0.25, 0.0, 0.1598], ["Si", 0.0, 0.75, 0.1598], ["Si", 0.25, 0.5, 0.1598], ["Si", 0.5, 0.25, 0.1598], ["Si", 0.75, 0.0, 0.1598], ["Si", 0.5, 0.75, 0.1598], ["Si", 0.75, 0.5, 0.1598], ["Si", 0.125, 0.125, 0.1198], ["Si", 0.375, 0.375, 0.1198], ["Si", 0.125, 0.625, 0.1198], ["Si", 0.375, 0.875, 0.1198], ["Si", 0.625, 0.125, 0.1198], ["Si", 0.875, 0.375, 0.1198], ["Si", 0.625, 0.625, 0.1198], ["Si", 0.875, 0.875, 0.1198], ["Si", 0.0013, 0.9998, 0.079], ["Si", 0.2526, 0.2489, 0.0783], ["Si", 0.9987, 0.5038, 0.0815], ["Si", 0.2519, 0.7498, 0.0819], ["Si", 0.4957, 0.0012, 0.0771], ["Si", 0.7509, 0.2438, 0.0779], ["Si", 0.509, 0.4846, 0.0791], ["Si", 0.7513, 0.7528, 0.0796], ["Si", 0.1238, 0.3805, 0.0428], ["Si", 0.3757, 0.1317, 0.0336], ["Si", 0.1259, 0.8687, 0.0409], ["Si", 0.3764, 0.6175, 0.0462], ["Si", 0.6374, 0.3648, 0.0339], ["Si", 0.8862, 0.1271, 0.036], ["Si", 0.6233, 0.8704, 0.0384], ["Si", 0.8754, 0.6259, 0.0406], ["Si", 0.9727, 0.2964, 0.0031], ["Si", 0.2464, 0.989, 1.0], ["Si", 0.0243, 0.7222, 0.0008], ["Si", 0.2343, 0.5225, 0.0063], ["Si", 0.542, 0.2118, 0.9906], ["Si", 0.7154, 0.9707, 0.9849], ["Si", 0.5288, 0.7007, 0.0076], ["Si", 0.7633, 0.511, 0.9948], ["O", 0.3669, 0.9073, 0.9816], ["O", 0.8117, 0.3113, 0.7759], ["O", 0.6213, 0.0873, 0.9757], ["Ga", 0.7301, 0.5415, 0.6833], ["Ga", 0.5245, 0.3412, 0.6141], ["O", 0.4642, 0.4832, 0.6361], ["O", 0.3579, 0.099, 0.9112], ["O", 0.1896, 0.1886, 0.4236], ["O", 0.3083, 0.0215, 0.4858], ["P", 0.605, 0.1462, 0.674], ["O", 0.5124, 0.5455, 0.4424], ["O", 0.8852, 0.3862, 0.4048], ["O", 0.1114, 0.5885, 0.5041], ["O", 0.1282, 0.6187, 0.9909], ["O", 0.1134, 0.2107, 0.7572], ["O", 0.5222, 0.9692, 0.5314], ["O", 0.4676, 0.1128, 0.6717], ["Ga", 0.1045, 0.8497, 0.9212], ["Ga", 0.375, 0.0587, 0.6253], ["O", 0.5011, 0.022, 0.8606], ["Ga", 0.2684, 0.5164, 0.9178], ["P", 0.0827, 0.4808, 0.4757], ["O", 0.2756, 0.9422, 0.8658], ["O", 0.6709, 0.437, 0.7168], ["O", 0.9099, 0.7811, 0.5605], ["O", 0.0095, 0.5895, 0.7475], ["Ga", 0.5833, 0.6603, 0.4746], ["O", 0.3817, 0.6124, 0.8895], ["O", 0.3784, 0.3653, 0.4106], ["Ga", 0.1228, 0.3404, 0.8814], ["P", 0.0986, 0.5946, 0.7833], ["P", 0.449, 0.7861, 0.7923], ["O", 0.6876, 0.0326, 0.6651], ["P", 0.391, 0.9908, 0.8851], ["O", 0.4721, 0.7201, 0.9602], ["P", 0.3782, 0.8148, 0.9479], ["P", 0.4527, 0.5852, 0.8525], ["O", 0.5025, 0.2828, 0.9506], ["O", 0.5537, 0.3759, 0.7924], ["O", 0.3716, 0.8795, 0.4077], ["O", 0.2755, 0.9961, 0.5815], ["O", 0.6307, 0.6001, 0.9988], ["O", 0.7786, 0.5469, 0.5583], ["P", 0.8097, 0.9185, 0.7716], ["P", 0.2244, 0.8674, 0.5715], ["Ga", 0.1156, 0.7507, 0.4917], ["O", 0.5169, 0.9614, 0.6081], ["Ga", 0.8604, 0.6574, 0.7598], ["O", 0.8245, 0.4113, 0.8593], ["O", 0.6974, 0.7148, 0.4389], ["O", 0.7138, 0.3895, 0.5076], ["O", 0.5627, 0.8317, 0.8133], ["Ga", 0.1851, 0.3254, 0.7878], ["O", 0.0742, 0.3408, 0.8295], ["O", 0.6023, 0.3986, 0.5703], ["Ga", 0.4557, 0.9488, 0.4812], ["Ga", 0.7631, 0.6933, 0.5853], ["O", 0.3076, 0.4834, 0.9668], ["O", 0.186, 0.4004, 0.4656], ["O", 0.8992, 0.186, 0.5259], ["P", 0.8477, 0.0796, 0.5491], ["O", 0.5792, 0.5678, 0.5208], ["O", 0.0867, 0.1794, 0.8901], ["O", 0.6345, 0.2537, 0.6458], ["O", 0.5896, 0.585, 0.8575], ["O", 0.8415, 0.9678, 0.519], ["O", 0.7554, 0.5759, 0.7944], ["O", 0.1063, 0.5088, 0.8974], ["O", 0.847, 0.0362, 0.9971], ["Ga", 0.6142, 0.9909, 0.822], ["Ga", 0.6168, 0.7729, 0.7195], ["O", 0.0109, 0.9537, 0.658], ["O", 0.4419, 0.8816, 0.9124], ["O", 0.1614, 0.9921, 0.9579], ["O", 0.7285, 0.7689, 0.5182], ["O", 0.7936, 0.5723, 0.9506], ["Ga", 0.5541, 0.0816, 0.5694], ["O", 0.9663, 0.417, 0.4915], ["O", 0.344, 0.2746, 0.8025], ["O", 0.6936, 0.9019, 0.7463], ["Ga", 0.0189, 0.0992, 0.7801], ["O", 0.0101, 0.5761, 0.8189], ["O", 0.5404, 0.0113, 0.4395], ["O", 0.8544, 0.6764, 0.8804], ["O", 0.3409, 0.8729, 0.7926], ["O", 0.1683, 0.8613, 0.5296], ["O", 0.7785, 0.2273, 0.4475], ["O", 0.9467, 0.789, 0.4876], ["Ga", 0.0147, 0.0573, 0.8589], ["O", 0.5674, 0.7684, 0.668], ["O", 0.1986, 0.7636, 0.4453], ["O", 0.7959, 0.8298, 0.6203], ["Ga", 0.9, 0.317, 0.8241], ["P", 0.6694, 0.4764, 0.5397], ["Ga", 0.0186, 0.6304, 0.8705], ["Ga", 0.9605, 0.892, 0.6072], ["O", 0.7593, 0.6757, 0.7164], ["O", 0.7382, 0.8721, 0.9491], ["O", 0.4735, 0.7784, 0.4941], ["O", 0.2343, 0.0337, 0.6585], ["O", 0.0832, 0.9795, 0.8147], ["O", 0.3344, 0.7754, 0.5731], ["O", 0.7196, 0.11, 0.5648], ["O", 0.6409, 0.1877, 0.7156], ["P", 0.1221, 0.9949, 0.682], ["Ga", 0.4191, 0.2571, 0.9068], ["O", 0.989, 0.9743, 0.9054], ["O", 0.3972, 0.4644, 0.8357], ["O", 0.8664, 0.0445, 0.7553], ["O", 0.9345, 0.0416, 0.5819], ["O", 0.5866, 0.7273, 0.5874], ["P", 0.8561, 0.8207, 0.5196], ["Ga", 0.6448, 0.8939, 0.6369], ["O", 0.4839, 0.7343, 0.7519], ["O", 0.7787, 0.9327, 0.8152], ["O", 0.2858, 0.3564, 0.8963], ["O", 0.0438, 0.2444, 0.9641], ["O", 0.2543, 0.7632, 0.9359], ["Ga", 0.819, 0.7284, 0.9361], ["Ga", 0.4868, 0.8053, 0.5496], ["Ga", 0.188, 0.0618, 0.456], ["O", 0.0345, 0.5522, 0.4362], ["O", 0.9066, 0.8193, 0.7667], ["Ga", 0.192, 0.8478, 0.8241], ["O", 0.9188, 0.1473, 0.8247], ["O", 0.9873, 0.7668, 0.9536], ["O", 0.5026, 0.2752, 0.8584], ["O", 0.1097, 0.7732, 0.8702], ["Ga", 0.0483, 0.1047, 0.9385], ["O", 0.6164, 0.1297, 0.7962], ["Ga", 0.7617, 0.5615, 0.8512], ["Ga", 0.8456, 0.3034, 0.4902], ["P", 0.4557, 0.3364, 0.8212], ["O", 0.8658, 0.8753, 0.4105], ["Ga", 0.7273, 0.1679, 0.7599], ["O", 0.4047, 0.6745, 0.8196], ["Ga", 0.6942, 0.435, 0.7686], ["O", 0.4484, 0.1948, 0.593], ["O", 0.1951, 0.4931, 0.7774], ["O", 0.7159, 0.5821, 0.6338], ["Ga", 0.5445, 0.6239, 0.6292], ["O", 0.1609, 0.7189, 0.788], ["O", 0.039, 0.0017, 0.4446], ["O", 0.8697, 0.393, 0.9886], ["O", 0.1223, 0.8303, 0.6009]]}, "structure_after_r2scan": {"lattice_angstrom": [[10.88, 0.0, 0.0], [0.0, 10.88, 0.0], [0.0, 0.0, 34.044]], "sites_fractional": [["Si", 0.9815, 0.9667, 0.4016], ["Si", 0.2576, 0.3046, 0.4089], ["Si", 0.9769, 0.4895, 0.3927], ["Si", 0.2623, 0.7715, 0.4022], ["Si", 0.4814, 0.9755, 0.3975], ["Si", 0.7861, 0.2653, 0.4016], ["Si", 0.4839, 0.4758, 0.4012], ["Si", 0.7618, 0.7712, 0.4026], ["Si", 0.1286, 0.3783, 0.3583], ["Si", 0.3776, 0.124, 0.3584], ["Si", 0.1237, 0.8709, 0.3588], ["Si", 0.3721, 0.6219, 0.3629], ["Si", 0.6303, 0.3694, 0.3624], ["Si", 0.8821, 0.1181, 0.3613], ["Si", 0.6257, 0.8712, 0.3584], ["Si", 0.8654, 0.634, 0.3583], ["Si", 0.0023, 0.2469, 0.3205], ["Si", 0.2496, 0.0005, 0.3201], ["Si", 0.9992, 0.7489, 0.3191], ["Si", 0.252, 0.5036, 0.3197], ["Si", 0.5038, 0.2494, 0.3204], ["Si", 0.7508, 0.0008, 0.3203], ["Si", 0.4972, 0.7452, 0.3207], ["Si", 0.747, 0.4982, 0.3204], ["Si", 0.125, 0.125, 0.2796], ["Si", 0.375, 0.375, 0.2796], ["Si", 0.125, 0.625, 0.2796], ["Si", 0.375, 0.875, 0.2796], ["Si", 0.625, 0.125, 0.2796], ["Si", 0.875, 0.375, 0.2796], ["Si", 0.625, 0.625, 0.2796], ["Si", 0.875, 0.875, 0.2796], ["Si", 0.0, 0.0, 0.2397], ["Si", 0.25, 0.25, 0.2397], ["Si", 0.0, 0.5, 0.2397], ["Si", 0.25, 0.75, 0.2397], ["Si", 0.5, 0.0, 0.2397], ["Si", 0.75, 0.25, 0.2397], ["Si", 0.5, 0.5, 0.2397], ["Si", 0.75, 0.75, 0.2397], ["Si", 0.125, 0.375, 0.1997], ["Si", 0.375, 0.125, 0.1997], ["Si", 0.125, 0.875, 0.1997], ["Si", 0.375, 0.625, 0.1997], ["Si", 0.625, 0.375, 0.1997], ["Si", 0.875, 0.125, 0.1997], ["Si", 0.625, 0.875, 0.1997], ["Si", 0.875, 0.625, 0.1997], ["Si", 0.0, 0.25, 0.1598], ["Si", 0.25, 0.0, 0.1598], ["Si", 0.0, 0.75, 0.1598], ["Si", 0.25, 0.5, 0.1598], ["Si", 0.5, 0.25, 0.1598], ["Si", 0.75, 0.0, 0.1598], ["Si", 0.5, 0.75, 0.1598], ["Si", 0.75, 0.5, 0.1598], ["Si", 0.125, 0.125, 0.1198], ["Si", 0.375, 0.375, 0.1198], ["Si", 0.125, 0.625, 0.1198], ["Si", 0.375, 0.875, 0.1198], ["Si", 0.625, 0.125, 0.1198], ["Si", 0.875, 0.375, 0.1198], ["Si", 0.625, 0.625, 0.1198], ["Si", 0.875, 0.875, 0.1198], ["Si", 0.9995, 0.0017, 0.0796], ["Si", 0.251, 0.2513, 0.0787], ["Si", 0.9991, 0.5047, 0.0813], ["Si", 0.2507, 0.7507, 0.082], ["Si", 0.4937, 0.0024, 0.0776], ["Si", 0.7495, 0.2443, 0.0776], ["Si", 0.5072, 0.4853, 0.0789], ["Si", 0.7499, 0.7538, 0.0799], ["Si", 0.1237, 0.3816, 0.0421], ["Si", 0.3746, 0.1356, 0.0341], ["Si", 0.1226, 0.8704, 0.0415], ["Si", 0.3739, 0.6184, 0.046], ["Si", 0.6344, 0.3657, 0.0333], ["Si", 0.8857, 0.128, 0.0367], ["Si", 0.6188, 0.8708, 0.0394], ["Si", 0.8743, 0.628, 0.041], ["Si", 0.9712, 0.297, 0.0032], ["Si", 0.2458, 0.9914, 0.0023], ["Si", 0.023, 0.7249, 0.0015], ["Si", 0.2324, 0.525, 0.0057], ["Si", 0.5371, 0.2133, 0.9909], ["Si", 0.7107, 0.9714, 0.9865], ["Si", 0.5268, 0.7018, 0.0082], ["Si", 0.7622, 0.5119, 0.9962], ["O", 0.3656, 0.9075, 0.9848], ["O", 0.799, 0.3229, 0.7723], ["O", 0.6175, 0.0889, 0.977], ["Ga", 0.7869, 0.5253, 0.6834], ["Ga", 0.55, 0.3352, 0.6052], ["O", 0.4842, 0.4739, 0.6254], ["O", 0.3546, 0.1061, 0.9078], ["O", 0.2133, 0.1912, 0.4345], ["O", 0.3131, 0.9923, 0.4863], ["P", 0.6137, 0.148, 0.67], ["O", 0.5235, 0.5365, 0.4413], ["O", 0.8806, 0.382, 0.4045], ["O", 0.1263, 0.5645, 0.4995], ["O", 0.1258, 0.6216, 0.9906], ["O", 0.1036, 0.2181, 0.7568], ["O", 0.5346, 0.9563, 0.5305], ["O", 0.4747, 0.1228, 0.6676], ["Ga", 0.1003, 0.8578, 0.9224], ["Ga", 0.3876, 0.0619, 0.6208], ["O", 0.5224, 0.0278, 0.8655], ["Ga", 0.2706, 0.5254, 0.9167], ["P", 0.101, 0.4701, 0.467], ["O", 0.2985, 0.9388, 0.8624], ["O", 0.6375, 0.5098, 0.715], ["O", 0.9373, 0.7759, 0.5619], ["O", 0.0215, 0.6007, 0.7482], ["Ga", 0.5909, 0.6481, 0.4744], ["O", 0.3825, 0.622, 0.8881], ["O", 0.3983, 0.3537, 0.4079], ["Ga", 0.1234, 0.3549, 0.8781], ["P", 0.1027, 0.6039, 0.785], ["P", 0.4468, 0.7945, 0.7895], ["O", 0.6888, 0.0271, 0.6676], ["P", 0.4025, 0.9958, 0.8851], ["O", 0.4681, 0.7228, 0.961], ["P", 0.3767, 0.8211, 0.9495], ["P", 0.4528, 0.5966, 0.8506], ["O", 0.4988, 0.2827, 0.9502], ["O", 0.5525, 0.3817, 0.7907], ["O", 0.3698, 0.8768, 0.408], ["O", 0.2889, 0.9898, 0.5783], ["O", 0.6294, 0.6034, 0.9983], ["O", 0.7981, 0.542, 0.5595], ["P", 0.8056, 0.9196, 0.7724], ["P", 0.2366, 0.8594, 0.5716], ["Ga", 0.1275, 0.7339, 0.4921], ["O", 0.5283, 0.96, 0.6078], ["Ga", 0.8684, 0.666, 0.7554], ["O", 0.8168, 0.4192, 0.8563], ["O", 0.705, 0.7176, 0.442], ["O", 0.7637, 0.4135, 0.4999], ["O", 0.5533, 0.8442, 0.8132], ["Ga", 0.1794, 0.3329, 0.786], ["O", 0.066, 0.3487, 0.8274], ["O", 0.6438, 0.3667, 0.5607], ["Ga", 0.4658, 0.9337, 0.4811], ["Ga", 0.7713, 0.6887, 0.5864], ["O", 0.3062, 0.49, 0.9658], ["O", 0.2159, 0.4231, 0.4461], ["O", 0.904, 0.1821, 0.5248], ["P", 0.8655, 0.0703, 0.5477], ["O", 0.6006, 0.5564, 0.5204], ["O", 0.0941, 0.1922, 0.888], ["O", 0.6527, 0.2412, 0.6383], ["O", 0.5897, 0.5985, 0.8556], ["O", 0.8701, 0.9584, 0.5174], ["O", 0.7596, 0.5859, 0.7912], ["O", 0.1095, 0.5214, 0.8957], ["O", 0.8412, 0.0361, 0.9994], ["Ga", 0.6111, 0.0006, 0.8203], ["Ga", 0.6275, 0.7442, 0.7177], ["O", 0.0207, 0.9616, 0.6563], ["O", 0.4445, 0.8935, 0.9161], ["O", 0.1652, 0.0014, 0.9598], ["O", 0.7475, 0.7647, 0.5244], ["O", 0.797, 0.5737, 0.952], ["Ga", 0.5703, 0.0708, 0.5669], ["O", 0.0212, 0.3644, 0.4819], ["O", 0.3391, 0.2854, 0.8017], ["O", 0.6943, 0.8905, 0.7472], ["Ga", 0.0122, 0.1031, 0.7793], ["O", 0.0109, 0.5869, 0.8198], ["O", 0.5438, 0.0039, 0.4395], ["O", 0.8524, 0.6804, 0.8808], ["O", 0.3379, 0.8801, 0.7877], ["O", 0.1742, 0.8428, 0.5308], ["O", 0.7816, 0.2166, 0.4463], ["O", 0.9587, 0.7686, 0.4886], ["Ga", 0.0137, 0.0703, 0.8587], ["O", 0.5702, 0.7628, 0.6671], ["O", 0.2027, 0.7495, 0.4446], ["O", 0.805, 0.8363, 0.6176], ["Ga", 0.8896, 0.3258, 0.8203], ["P", 0.7014, 0.4703, 0.5359], ["Ga", 0.0183, 0.6446, 0.8705], ["Ga", 0.9733, 0.8895, 0.6061], ["O", 0.7889, 0.694, 0.7102], ["O", 0.7358, 0.8723, 0.9509], ["O", 0.4823, 0.7639, 0.4949], ["O", 0.2422, 0.0491, 0.6537], ["O", 0.089, 0.9939, 0.8156], ["O", 0.3459, 0.768, 0.5737], ["O", 0.7374, 0.0843, 0.5649], ["O", 0.6491, 0.2075, 0.7099], ["P", 0.1331, 0.0087, 0.6781], ["Ga", 0.4187, 0.2643, 0.9051], ["O", 0.9963, 0.9896, 0.9061], ["O", 0.3999, 0.4737, 0.8348], ["O", 0.8612, 0.047, 0.7552], ["O", 0.9575, 0.0398, 0.5799], ["O", 0.5959, 0.7222, 0.5879], ["P", 0.8771, 0.8114, 0.5219], ["Ga", 0.6529, 0.8879, 0.6373], ["O", 0.4871, 0.7378, 0.7509], ["O", 0.7735, 0.943, 0.8158], ["O", 0.2856, 0.3651, 0.8956], ["O", 0.0411, 0.2532, 0.963], ["O", 0.2526, 0.7739, 0.9361], ["Ga", 0.8156, 0.7292, 0.9367], ["Ga", 0.4985, 0.7946, 0.55], ["Ga", 0.2001, 0.0435, 0.4553], ["O", 0.0248, 0.545, 0.435], ["O", 0.9089, 0.8253, 0.7717], ["Ga", 0.1962, 0.8607, 0.8235], ["O", 0.9149, 0.1562, 0.8242], ["O", 0.9849, 0.7729, 0.9546], ["O", 0.4993, 0.2815, 0.8563], ["O", 0.1084, 0.7881, 0.8709], ["Ga", 0.0664, 0.1188, 0.9367], ["O", 0.6069, 0.132, 0.7908], ["Ga", 0.7623, 0.5725, 0.8469], ["Ga", 0.868, 0.2928, 0.4854], ["P", 0.4534, 0.3452, 0.8192], ["O", 0.8691, 0.8727, 0.4114], ["Ga", 0.7211, 0.1752, 0.7562], ["O", 0.402, 0.6841, 0.8181], ["Ga", 0.683, 0.4526, 0.7619], ["O", 0.4646, 0.1897, 0.5871], ["O", 0.1988, 0.5015, 0.7807], ["O", 0.7338, 0.5888, 0.6345], ["Ga", 0.5659, 0.6151, 0.6315], ["O", 0.1659, 0.7268, 0.7908], ["O", 0.0471, 0.9996, 0.443], ["O", 0.8665, 0.3924, 0.9896], ["O", 0.1394, 0.8306, 0.6033]]}, "definitions": "The barrier for holes is the channel's valence edge less the insulator's, and that for electrons is the insulator's conduction edge less the channel's. By our own rule, the glass's valence edge passes over one filled level for every 20 anions, which in oxides usually puts it 0.2 to 0.7 eV under the highest, and with nitrogen can put it further. Its conduction edge passes over up to as many empty levels that are spread over fewer than ten atoms.", "notes_on_the_results": {"why_null": "Most of this design's stacks have no gap, so charge can cross their interfaces and pin the line-up. The mean barriers are left null, as are those of each stack with no gap."}, "run_times": ["r²SCAN and HSE06 on the channel's crystal in our DFT code (8 atoms): 26 s on 16 vCPUs (Intel Xeon).", "melt, quench and vibrations of the glass with PET-MAD, 6 runs (112 atoms): 981 to 3,037 s each on 4 vCPUs (AMD EPYC, Intel Xeon).", "r²SCAN relaxation of the glass in our DFT code, 6 runs (112 atoms): 212 to 988 s each on 16 vCPUs (AMD EPYC, Intel Xeon).", "levels of the glass in our DFT code, once with HSE06 and twice with dielectric-dependent PBE0, 6 runs (112 atoms): 324 to 990 s each on 16 vCPUs (AMD EPYC, Intel Xeon).", "melt and quench of the insulator on the channel with PET-MAD, 10 runs (233 atoms): 658 to 1,664 s each on 16 vCPUs (AMD EPYC, Intel Xeon).", "r²SCAN relaxation of the stack in our DFT code, 10 runs (233 atoms): 128 to 502 s each on 16 vCPUs (AMD EPYC, Intel Xeon)."]}